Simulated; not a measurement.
{"formula": "Pr2Te4O11", "space_group": "C2/c", "property": "relaxed structure and ground state", "method": {"name": "PBE", "program": "our DFT code", "in_general": "The crystal is relaxed with density functional theory in our DFT code, a plane-wave PAW code, using PBE, a GGA functional, with spin. DFT starts from a learned potential's guess (PET-MAD or PET-OMat) where that lies near the starting structure, and from the starting structure too where the guess goes far. A few collinear magnetic orders are tried wherever a moment survives, and the relaxation keeps the starting symmetry unless such an order lowers it. All this is at 0 K, for perfectly ordered crystals, without zero-point energy, spin–orbit coupling, a Hubbard U or long-range dispersion forces.", "caveats": ["Holding 4f in the core can leave false steps in formation energy against La and Lu, which keep it in the valence. We haven't measured them in PBE. A frozen 4f shell overstates the lanthanides' contraction. In our r²SCAN tests against measured cells, insulators' volumes were typically 2% too large with Pr or Nd and 1 to 2% too small with Dy to Tm, against 0.5% too large with Y, La or Lu.", "Pr's filled 4f level can really lie above the anions' bands, and narrow the gap greatly. Pr₂O₃'s measured optical gap is 3.9 eV (quoted by Boust et al., arXiv:2110.00400), while in our test HSE06 gave 5.3 with that shell frozen.", "Our PAW files hold the 4f electrons of Pr in the core, as those of a trivalent ion, so its 4f moments and levels are left out unless a method treats that shell by name."]}, "notes": ["Pr is calculated as trivalent, with its 4f electrons held in the core, so their moment and levels are left out. Its PAW file is pslibrary's, regenerated by Quantum ESPRESSO 7.5's atomic code with an added f projector that was set by agreement with VASP."], "values": {"volume_Å3_per_atom": 16.44, "density_g_per_cm3": 5.75, "formation_energy_eV_per_atom": -1.771, "band_gap_eV": 3.34, "least_direct_gap_eV": 3.49, "magnetic_order_without_4f_moments": "none"}, "structure": {"cell": {"a": 12.869, "b": 5.342, "c": 16.783, "beta": 104.36}, "sites": [["Pr", "8f", 0.1177, 0.2484, 0.038], ["Te", "8f", 0.1168, 0.2225, 0.6985], ["Te", "8f", 0.1347, 0.2197, 0.3755], ["O", "4e", 0, 0.6513, 0.25], ["O", "8f", 0.0241, 0.0885, 0.6002], ["O", "8f", 0.0723, 0.3813, 0.4531], ["O", "8f", 0.1464, 0.4542, 0.1696], ["O", "8f", 0.2084, 0.0377, 0.9452], ["O", "8f", 0.2535, 0.4338, 0.3738]], "relaxed_in": "PBE", "starting_structure": "a measured one from the Crystallography Open Database", "before_relaxation": {"space_group": "C2/c", "cell": {"a": 12.688, "b": 5.236, "c": 16.292, "beta": 106.05}, "sites": [["Pr", "8f", 0.1189, 0.2442, 0.0376], ["Te", "8f", 0.1198, 0.2296, 0.703], ["Te", "8f", 0.1295, 0.2224, 0.3714], ["O", "4e", 0, 0.6458, 0.25], ["O", "8f", 0.0266, 0.0948, 0.6014], ["O", "8f", 0.0724, 0.3795, 0.4528], ["O", "8f", 0.1476, 0.4453, 0.1727], ["O", "8f", 0.2068, 0.0394, 0.9422], ["O", "8f", 0.2495, 0.4336, 0.3703]]}}, "measured": ["Measured at an unlisted temperature: a = 12.688 Å, b = 5.236 Å, c = 16.292 Å and β = 106.05° (Ijjaali et al., Journal of Alloys and Compounds 354, 115, 2003; COD 1531569). The relaxed volume is 7.5% larger. In the measured cell, the relaxed fractional coordinates put every atom within 0.09 Å of its measured place."], "notes_on_the_results": {"notes": ["Relaxed Pr₂Te₄O₁₁: space group C2/c, 34 atoms in the primitive cell, 16.44 Å³ per atom, 5.75 g/cm³", "Neighbours: Pr has 8 O at 2.41 to 2.71 Å. Te1 has 4 O (3 at 1.86 to 2.03 and 1 at 2.44 Å) [TeO₃ trigonal pyramid]. Te2 has 3 O (2 at 1.90 and 1 at 1.91 Å) [TeO₃ trigonal pyramid]. O1 has 2 Te at 2.03 Å (141° apart). O2, O3 and O5 have 1 Te at 1.90 to 1.92 Å and 2 Pr at 2.42 to 2.71 Å. O4 has 1 Te at 1.86 Å and 1 Pr at 2.41 Å. O6 has 2 Te at 1.91 and 2.44 Å and 1 Pr at 2.56 Å. The shortest Pr–Pr distance is 3.92 Å.", "Formation energy: −1.771 eV per atom, from double hcp Pr (space group P6_3/mmc), trigonal Te (space group P3_121) and O₂ molecules.", "Holding 4f in the core can leave false steps in formation energy against La and Lu, which keep it in the valence. We haven't measured them in PBE. A frozen 4f shell overstates the lanthanides' contraction. In our r²SCAN tests against measured cells, insulators' volumes were typically 2% too large with Pr or Nd and 1 to 2% too small with Dy to Tm, against 0.5% too large with Y, La or Lu. Pr's filled 4f level can really lie above the anions' bands, and narrow the gap greatly. Pr₂O₃'s measured optical gap is 3.9 eV (quoted by Boust et al., arXiv:2110.00400), while in our test HSE06 gave 5.3 with that shell frozen.", "Magnetism: no moments survive from a start with parallel spins. Pr's 4f moment is left out, since its 4f electrons are held in the core.", "Band gap (PBE): 3.34 eV, indirect, from Γ to a point near k = (0, 0.59, 0). The least direct gap is 3.49 eV, at Γ. Here k is in the reciprocal axes of the conventional cell."]}, "run_times": {"this_calculation": ["The learned potential PET-OMat, first guess at the structure, which DFT may not use (34 atoms): 18 s on 4 vCPUs (AMD EPYC).", "Our DFT code, PBE single point, 2 runs (34 atoms): 13 s (25 k-points, spin-polarised) and 18 s (80 k-points) on 16 vCPUs.", "Our DFT code, PBE relaxation (34 atoms, 25 k-points, 10 steps): 75 s on 16 vCPUs (Intel Xeon).", "Our DFT code, PBE single point with band energies, 2 runs (34 atoms, 25 k-points): 12 s (bands at 29 k-points) and 55 s (bands at 47 k-points) on 16 vCPUs.", "Together these used 47 vCPU-minutes."]}}